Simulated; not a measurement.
{"formula": "La3P2Se", "space_group": "P-3m1", "property": "orbital make-up of the electronic states", "method": {"name": "r²SCAN+rVV10, with Löwdin's projections of the states", "program": "our DFT code", "known_error": "In our tests on 61 crystals, our DFT code and VASP agreed within 0.05 eV on a centre and 1 point on a share nine times in ten, but another choice of orbitals often changes a share by 10 to 60% of itself, and typically moves a centre by 0.1 eV, or by 0.3 for an early metal's d and 0.7 for a metal's p."}, "notes": ["Our DFT code projects the states on free atoms' orbitals, made orthogonal by Löwdin's method, and our own script averages over energy, so counts and shares are approximate.", "A shell's centre is the mean energy of the middle 80% of its filled states, over all its element's atoms, and its marks are the means around their 10% and 90% points. Its count includes its share of the bonds, so a formally empty shell has one too.", "Energies are from the Fermi level, and states are counted down to −12 eV, or −17 for La 5d, P 3p and Se 4p. A shell may have gaps between its marks, so its centre is a mean and needn't be a level. Weight in a distant band can pull a mark far out, and the centre too.", "Densities of states are of both spins, and are converged to about 5%, except beside narrow peaks and in dips. Those at the Fermi level are averaged over about 0.1 eV, so beside a steep edge they take in its tail.", "The rest of the states lies in shells that aren't named, such as most elements' outer s, or in no orbital, as between the atoms. Most metals' empty p shells aren't projected on, so their neighbours' counts and shares take in part of that weight.", "The d shell of La is wide enough to take in part of the neighbours' states, so its weight in the filled states and at the Fermi level can be too high.", "The f shell of La is empty in the free atom, so its count is mixed in from other states, and its weight in the filled states and at the Fermi level depends much on the projection.", "These states are calculated without spin–orbit coupling, which would split Se 4p."], "values": {"filled_shells": {"La 5d": {"electrons_per_atom": 2.0, "centre_eV": null, "lower_mark_eV": null, "upper_mark_eV": -0.8}, "La 4f": {"electrons_per_atom": 0.2, "centre_eV": -2.37, "lower_mark_eV": -5.2, "upper_mark_eV": -0.7}, "P 3p": {"electrons_per_atom": 3.8, "centre_eV": -2.47, "lower_mark_eV": -3.4, "upper_mark_eV": -1.9}, "Se 4p": {"electrons_per_atom": 4.6, "centre_eV": -4.07, "lower_mark_eV": -4.7, "upper_mark_eV": -2.9}}, "states_at_the_fermi_level_per_eV_per_atom": 0.26, "mean_states_per_eV_per_atom_in_ranges_from_the_fermi_level": {"−1.5 to 0 eV": 0.11, "−0.3 to 0 eV": 0.24, "0 to 0.3 eV": 0.35, "0 to 1.5 eV": 0.65}, "shares_at_the_fermi_level_percent": {"La 5d": 76, "La 4f": 11, "P 3p": 6, "Se 4p": 3, "the rest": 4}, "states_at_the_fermi_level_per_eV_per_atom_of_its_element": {"La 5d": 0.4, "La 4f": 0.057, "P 3p": 0.05, "Se 4p": 0.04}}, "structure": {"cell": {"a": 4.274, "c": 10.548}, "sites": [["La", "1a", 0, 0, 0], ["La", "2d", "1/3", "2/3", 0.319], ["P", "2d", "1/3", "2/3", 0.8327], ["Se", "1b", 0, 0, 0.5]], "relaxed_in": "r²SCAN+rVV10", "starting_structure": "a calculated one from the Open Quantum Materials Database"}, "ground_state": {"method": "r²SCAN+rVV10", "program": "our DFT code", "energy_above_hull_meV_per_atom": 0, "magnetic_order": "none"}, "notes_on_the_results": {"notes": ["Part of La 5d lies far down, among the s bands, which pull its lower mark down to −8.5 eV, and can pull its centre too, which comes out at −3.14 eV, so neither is given as a value.", "Within 1.5 eV of the Fermi level the density of states, per eV and atom and averaged over about 0.1 eV, is highest (1.16) at the upper end of that range. Unaveraged, it is under 0.002, as in a gap or a very light band, from about −1.59 to −1.09 eV."]}, "run_times": {"this_property": ["Our DFT code, r²SCAN+rVV10 single point with density of states (6 atoms, 400 k-points, 2,268-point k-mesh for the density of states): 13 s on 16 vCPUs (AMD EPYC)."]}}